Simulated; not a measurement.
{"formula": "Ba2SrAl2As4", "space_group": "C2/m", "property": "band gap under pressure", "method": {"name": "r²SCAN+rVV10, from cells of slightly less and more volume with the shape and atoms relaxed, at 0 K", "program": "dft", "known_error": "In our tests of r²SCAN on nine mostly stiff crystals without moments, the gap's dE/d ln V was on average 1.0 eV from the measured one and its dE/dP 7 meV per GPa, though a soft crystal's error per GPa can be many times that."}, "caution": "The crystal's structure or ground state is in some doubt; see the notes after the results.", "values": {"gap_slope_with_pressure_meV_per_GPa": -48.9, "gap_slope_with_log_volume_eV": 2.09, "least_direct_gap_slope_with_log_volume_eV": 1.96, "hydrostatic_bulk_modulus_GPa": 42.7}, "structure": {"cell": {"a": 16.29, "b": 4.175, "c": 7.9, "beta": 110.69}, "sites": [["Ba", "4i", 0.124, 0, 0.5448], ["Sr", "2a", 0, 0, 0], ["Al", "4i", 0.3281, 0, 0.0263], ["As", "4i", 0.2123, 0, 0.1781], ["As", "4i", 0.4707, 0, 0.2592]], "relaxed_in": "r²SCAN+rVV10", "starting_structure": "a calculated one from the Alexandria database"}, "ground_state": {"method": "r²SCAN+rVV10", "program": "dft", "energy_above_hull_meV_per_atom": 25, "band_gap_eV": 0.5, "magnetic_order": "none"}, "notes_on_the_results": {"notes": ["With 2% less and more volume (steps of 0.02 in ln V), and the shape and atoms relaxed, the pressure changes by +0.90 and −0.80 GPa, which is a bulk modulus of 42.7 GPa. Each 1% of volume changes a by 0.38%, b by 0.27% and c by 0.43%, and the angles too.", "The r²SCAN+rVV10 gap changes by −43 meV when squeezed and by +40 meV when stretched, so dE/d ln V is 2.09 eV and dE/dP is −48.9 meV per GPa.", "The least direct gap changes by −41 meV when squeezed and by +37 meV when stretched, so its dE/d ln V is 1.96 eV and its dE/dP is −46.0 meV per GPa.", "The remaining notes are on the crystal's structure and ground state.", "At its size, the gap in r²SCAN+rVV10 is typically 20 to 40% too narrow, by our tests, and can be under half the real one."]}, "run_times": {"this_property": ["r²SCAN+rVV10 relaxation in a fixed cell, 7 runs (9 atoms, 160 k-points): from 11 s (1 step) to 23 s (5 steps) on 16 vCPUs (AMD EPYC), summing to 1.9 min.", "r²SCAN+rVV10 single point with band energies, 3 runs (9 atoms, 96 k-points, bands at 45 k-points): 7 to 10 s each on 16 vCPUs (AMD EPYC), summing to 25 s.", "Together these used 37 vCPU-minutes."]}}